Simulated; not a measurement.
{"formula": "MnSn2", "space_group": "I4/mcm", "property": "relaxed structure and ground state", "method": {"name": "HSEsol", "program": "dft", "in_general": "The crystal is relaxed with density functional theory in a plane-wave PAW code, using HSEsol, a hybrid of PBEsol with a quarter of exact exchange at short range, with spin. DFT starts from a learned potential's guess (PET-MAD or PET-OMat) where that lies near the starting structure, and from the starting structure too where the guess goes far. A few collinear magnetic orders are tried wherever a moment survives, and the relaxation keeps the starting symmetry unless such an order lowers it. All this is at 0 K, for perfectly ordered crystals, without zero-point energy, spin–orbit coupling, a Hubbard U or long-range dispersion forces. Here r²SCAN relaxes each crystal first and searches its magnetic orders. HSEsol then relaxes it again on a coarser k-mesh, and its energy is corrected to the usual mesh by the change that r²SCAN shows between the two. In HSE06, where we tested it, that leaves an error of about 2 meV per atom in an insulator, and up to 20 in a metal. Where both functionals give a crystal no moments and a gap of over 0.15 eV, and r²SCAN shows that the coarser mesh displaces its structure, that is corrected in the same way.", "caveats": ["In a magnetic alloy or element, HSEsol has several states of the d orbitals, and one of lower symmetry may lie below this one. In our tests in HSE06 one did in four of eight such metals, by 0.04 to 0.21 eV per atom. Opposed spins can themselves lower the symmetry and reach such a state, so the difference between the two orders may be off by as much.", "HSEsol keeps HSE06's screening length, which HSE06's authors chose partly by its agreement with 13 solids' measured band gaps."]}, "notes": ["In a magnetic alloy or element, HSEsol has several states of the d orbitals, and one of lower symmetry may lie below this one. In our tests in HSE06 one did in four of eight such metals, by 0.04 to 0.21 eV per atom. Opposed spins can themselves lower the symmetry and reach such a state, so the difference between the two orders may be off by as much.", "HSEsol began from r²SCAN's result, and ran on a coarser k-mesh. Its energy is corrected to the usual mesh by the change that r²SCAN shows between the two, which in a metal leaves it uncertain by 5 to 20 meV per atom."], "structure": {"cell": {"a": 6.864, "c": 5.47}, "sites": [["Mn", "4a", 0, 0, 0.25], ["Sn", "8h", 0.1586, 0.6586, 0]], "relaxed_in": "HSEsol", "starting_structure": "a measured one from the Crystallography Open Database", "before_relaxation": {"space_group": "I4/mcm", "cell": {"a": 6.644, "c": 5.421}, "sites": [["Mn", "4a", 0, 0, 0.25], ["Sn", "8h", 0.1614, 0.6614, 0]]}}, "values": {"volume_Å3_per_atom": 21.47, "density_g_per_cm3": 7.54, "formation_energy_eV_per_atom": -0.009, "band_gap_eV": 0.0, "magnetic_order": "ferromagnetic", "net_spin_moment_μB_per_formula_unit": 3.74, "largest_atomic_spin_moment_μB": 4.04}, "measured": ["Measured at 157 K: a = 6.644 Å and c = 5.421 Å (Dong and DiSalvo, Acta Crystallographica E, 2005; COD 2207460). The relaxed volume is 7.7% larger. In the measured cell, the relaxed fractional coordinates put every atom within 0.03 Å of its measured place."], "notes_on_the_results": {"notes": ["Relaxed MnSn₂: space group I4/mcm, 6 atoms in the primitive cell, 21.47 Å³ per atom, 7.54 g/cm³", "Neighbours: Mn has 2 Mn at 2.73 Å and 8 Sn at 2.92 Å. Sn has 4 Mn at 2.92 Å and 7 Sn (1 at 3.08, 2 at 3.26 and 4 at 3.50 Å).", "Formation energy: −0.009 eV per atom, from antiferromagnetic δ-Mn (space group Im-3m, not its usual form) and grey Sn (space group Fd-3m).", "Magnetism: undecided, since HSEsol can't rank its best parallel and opposed orders. The results here are for the one that is ferromagnetic, with a net moment of 3.74 μB per formula unit (μ₀M = 0.677 T). The moments within atomic spheres, whose radii are about 0.4 of each atom's shortest bond and so grow with it, are Mn 4.04, Sn −0.10 μB. r²SCAN searched the magnetic orders from nine collinear starts, and its best with opposed spins was then relaxed in HSEsol too. In HSEsol that lies 4.2 meV per Mn above parallel spins, give or take 60 on these k-meshes, which is too little to rank them. In r²SCAN itself, the best order with opposed spins lies 78 meV per Mn below parallel spins.", "r²SCAN had relaxed the crystal to 21.07 Å³ per atom.", "Band gap (HSEsol): none, so it is a metal."]}, "run_times": {"this_calculation": ["r²SCAN single point, 11 runs (spin-polarised): from 9 s (6 atoms, 4×4×4 k-mesh) to 27 s (6 atoms, 9×9×9 k-mesh) on 4 vCPUs, summing to 3.0 min.", "r²SCAN single point, 8 runs (spin-polarised): from 6 s (12 atoms, 128 k-points, light settings) to 47 s (24 atoms, 192 k-points) on 16 vCPUs, summing to 2.8 min.", "r²SCAN relaxation, 9 runs (spin-polarised): from 7 s (6 atoms, 7×7×7 k-mesh, 7 steps) to 58 s (24 atoms, 192 k-points, 4 steps) on 16 vCPUs, summing to 3.9 min.", "HSEsol single point, 2 runs (24 atoms, 16 k-points, spin-polarised): 1.9 to 3.3 min each on 32 vCPUs (AMD EPYC).", "HSEsol single point, 2 runs (6 atoms, 4×4×4 k-mesh, spin-polarised): 21 to 26 s each on 16 vCPUs (AMD EPYC).", "HSEsol relaxation (6 atoms, 4×4×4 k-mesh, spin-polarised, 7 steps): 3.1 min on 16 vCPUs (Intel Xeon).", "HSEsol relaxation (24 atoms, 16 k-points, spin-polarised, 4 steps): 12 min on 32 vCPUs (AMD EPYC).", "Together these used 12 vCPU-hours."]}}